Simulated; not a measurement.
{"formula": "La7RhCl12", "space_group": "R-3", "property": "relaxed structure and formation energy", "method": {"name": "r²SCAN+rVV10", "program": "dft", "known_error": "On compounds with a large volume per atom in our tests, it missed measured formation enthalpies by 0.06 eV per atom and volumes by 1.7% on average. Its competing phases and elements may have used any of our builds. Put on one zero, their energies agreed within 0.13 meV per atom in nine of ten, but about one magnetic run in fifty ended in another state."}, "notes": ["DFT took every step of the relaxation. No distortion of lower symmetry was looked for, except any that an order of spins or orbitals brings, so the crystal may be unstable against one.", "The hull is built from a list of measured and predicted phases of these elements, in the same method. Most of those were relaxed by a learned potential and then loosely by DFT, which in a few left the potential's cell as it was.", "In our tests the cohesive energies of 22 transition metals missed by 0.4 eV per atom on average, and a compound carries its elements' errors in proportion.", "A label such as La1 counts that element's sites, in the structure's order.", "The formation energy is relative to double hcp La, fcc Rh and Cl₂ molecules.", "Our list of phases has no other structure of this formula, so none was compared."], "caution": "Some of these results are doubtful; see the notes after them.", "structure": {"cell": {"a": 14.844, "c": 10.549}, "sites": [["La", "3a", 0, 0, 0], ["La", "18f", 0.0325, 0.1698, 0.3479], ["Rh", "3b", 0, 0, 0.5], ["Cl", "18f", 0.021, 0.5707, 0.161], ["Cl", "18f", 0.0357, 0.166, 0.8369]], "relaxed_in": "r²SCAN+rVV10", "before_relaxation": {"source": "a calculated one from the Alexandria database", "space_group": "R-3", "cell": {"a": 15.105, "c": 10.811}, "sites": [["La", "3a", 0, 0, 0], ["La", "18f", 0.0311, 0.1684, 0.3528], ["Rh", "3b", 0, 0, 0.5], ["Cl", "18f", 0.0243, 0.5727, 0.1543], ["Cl", "18f", 0.0331, 0.1573, 0.8323]]}}, "values": {"formation_energy_eV_per_atom": -2.316, "energy_above_hull_meV_per_atom": 119, "cohesive_energy_eV_per_atom": 4.87, "band_gap_eV": 0.21, "gap_is_direct": false, "least_direct_gap_eV": 0.22, "density_g_per_cm3": 3.71, "volume_Å3_per_atom": 33.55, "magnetic_order": "none", "dimensions_of_bonding": 3, "is_polar": false, "nearest_neighbours_Å": {"La–Rh": 2.82, "La–Cl": 2.83}, "neighbours": {"La1": "6 Cl at 2.83 Å [LaCl₆ octahedron, angles 87 to 93°]", "La2": "1 Rh at 2.82 Å and 5 Cl at 2.86 to 3.04 Å", "Rh": "6 La at 2.82 Å [octahedron]", "Cl1": "3 La (1 at 2.86, 1 at 2.92 and 1 at 3.01 Å)", "Cl2": "3 La (1 at 2.83, 1 at 2.97 and 1 at 3.04 Å)"}, "shortest_distances_of_other_pairs_Å": {"La–La": 3.96}, "lowest_mixture_of_other_formulas": [{"formula": "La6RhCl11", "space_group": "C2/m", "share_of_atoms": 0.9, "formation_energy_eV_per_atom": -2.488, "structure_is_by_analogy": true}, {"formula": "LaCl", "space_group": "P6_3/mmc", "share_of_atoms": 0.1, "formation_energy_eV_per_atom": -1.954, "structure_is_by_analogy": true}], "energy_above_that_mixture_meV_per_atom": 119, "lower_form_from_a_second_start": {"space_group": "R-3", "cell": {"a": 14.918, "c": 9.758}, "sites": [["La", "3a", 0, 0, 0], ["La", "18f", 0.0349, 0.1672, 0.3282], ["Rh", "3b", 0, 0, 0.5], ["Cl", "18f", 0.0306, 0.5808, 0.1589], ["Cl", "18f", 0.0405, 0.1847, 0.8512]]}}, "notes_on_the_results": {"notes": ["With a gap as narrow as this crystal's, r²SCAN+rVV10 can put the wrong valley lowest, as it does in Ge.", "Through its 6 Cl, La1 shares edges with 6 La. Through its 5 Cl, La2 shares edges with 2 La, and corners with 6 La (La–Cl–La 84 to 170°). That count leaves out Rh.", "Started from a learned potential's guess instead, DFT relaxes the crystal into another form, with space group R-3 and 31.34 Å³ per atom, which is 6 meV per atom lower, and which the energy above the hull doesn't count. That form is ferromagnetic, with moments of up to 0.06 μB within atomic spheres.", "Neighbours in that form: La1 has 6 Cl at 2.90 Å and 6 La at 3.93 Å [LaCl₆ octahedron, angles 83 to 97°]. La2 has 1 Rh at 2.83 Å, 5 Cl at 2.86 to 2.99 Å and 5 La (1 at 3.93, 2 at 3.95 and 2 at 4.05 Å). Rh has 6 La at 2.83 Å [octahedron]. Cl1 has 3 La (1 at 2.86, 1 at 2.92 and 1 at 2.96 Å). Cl2 has 3 La (1 at 2.90, 1 at 2.95 and 1 at 2.99 Å).", "The other values and the later notes are of the crystal, and not of that form.", "No moments survive from a start with parallel spins.", "The band gap is indirect, from Γ to a point near k = (0.64, −0.28, 0.16). At their nearest, the two edges' k-points lie 0.29 Å⁻¹ apart. The least direct gap lies at a point near k = (0.33, −0.06, 0.24). Here k is in the reciprocal axes of the conventional cell.", "In r²SCAN+rVV10, a gap as narrow as this crystal's is often half the real one, or less."]}, "run_times": {"relaxation_and_ground_state": ["The learned potential PET-MAD, first guess at the structure, which DFT may not use (20 atoms): 10 s on 4 vCPUs (AMD EPYC).", "r²SCAN+rVV10 single point, 16 runs: from 5 s (20 atoms, 3×3×3 k-mesh, spin-polarised, light settings) to 62 s (20 atoms, 162 k-points, spin-polarised) on 16 vCPUs, summing to 7.8 min.", "r²SCAN+rVV10 single point, 3 runs (20 atoms, light settings): from 19 s (3×3×3 k-mesh) to 24 s (32 k-points) on 4 vCPUs (Intel Xeon), summing to 65 s.", "r²SCAN+rVV10 relaxation, 6 runs (20 atoms): from 9 s (4×4×4 k-mesh, 5 steps) to 1.7 min (162 k-points, spin-polarised, 5 steps) on 16 vCPUs, summing to 3.8 min.", "r²SCAN+rVV10 single point with band energies, 3 runs (20 atoms, 54 k-points): from 29 s (bands at 51 k-points) to 45 s (bands at 38 k-points) on 16 vCPUs (Intel Xeon), summing to 1.8 min.", "Together these used 3.6 vCPU-hours."]}}